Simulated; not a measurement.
{"formula": "Ag5Ni2F12", "space_group": "C2/m", "property": "relaxed structure and formation energy", "method": {"name": "r²SCAN+U (U = 2.4 eV on Ni)", "program": "dft", "known_error": "On oxides and halides with a U in our tests, it missed measured formation enthalpies by 0.03 eV per atom and volumes by 1% on average. Its competing phases and elements may have used any of our builds. Put on one zero, their energies agreed within 0.13 meV per atom in nine of ten, but about one magnetic run in fifty ended in another state."}, "notes": ["A learned potential took the relaxation's first steps, and DFT finished it. No distortion of lower symmetry was looked for, except any that an order of spins or orbitals brings, so the crystal may be unstable against one.", "The hull is built from a list of measured and predicted phases of these elements, in the same method. Most of those were relaxed by a learned potential and then loosely by DFT, which in a few left the potential's cell as it was.", "The energies of the metals with a U, and of O₂, F₂ and Cl₂, each have a shift that is fitted to measured formation enthalpies.", "In our tests on fluorides of Cr and Co, the method favoured the metal's higher valence by about 0.2 eV per metal atom, which bears on the energy above the hull.", "A label such as Ag1 counts that element's sites, in the structure's order.", "The formation energy is relative to fcc Ag, Ni's fitted energy and F₂'s fitted energy.", "Our list of phases has no other structure of this formula, so none was compared.", "r²SCAN+U can choose the wrong magnetic order, or give one to a crystal that really has none."], "caution": "Some of these results are doubtful; see the notes after them.", "values": {"formation_energy_eV_per_atom": -1.587, "energy_above_hull_meV_per_atom": 31, "band_gap_eV": 0.37, "gap_is_direct": false, "least_direct_gap_eV": 0.38, "density_g_per_cm3": 5.59, "volume_Å3_per_atom": 13.82, "magnetic_order": "ferrimagnetic", "kind_of_order_is_decided_in_this_method": false, "net_moment_μB_per_formula_unit": 3.0, "dimensions_of_bonding": 3, "is_polar": false, "nearest_neighbours_Å": {"Ni–F": 1.98, "Ag–F": 2.13}, "neighbours": {"Ag1": "6 F (4 at 2.16 and 2 at 2.44 Å) [AgF₆ octahedron, uneven bonds, angles 84 to 96°]", "Ag2": "7 F (3 at 2.24 to 2.27 and 4 at 2.67 to 2.78 Å)", "Ag3": "7 F (4 at 2.13 to 2.15 and 3 at 2.52 to 2.75 Å)", "Ni": "6 F (2 at 1.98, 2 at 2.01 and 2 at 2.02 Å) [NiF₆ octahedron, angles 82 to 97°]", "F1": "2 Ni at 1.98 Å (96° apart) and 1 Ag at 2.44 Å", "F2": "2 Ni at 2.02 Å (98° apart) and 2 Ag at 2.24 and 2.52 Å", "F3": "4 Ag (2 at 2.13 to 2.16 and 2 at 2.67 to 2.75 Å, the nearest two 132° apart)", "F4": "1 Ni at 2.01 Å and 3 Ag (1 at 2.15, 1 at 2.27 and 1 at 2.78 Å)"}, "shortest_distances_of_other_pairs_Å": {"Ni–Ni": 2.93, "Ag–Ni": 3.35, "Ag–Ag": 3.4}, "lowest_mixture_of_other_formulas": [{"formula": "AgNiF3", "space_group": "I4/mcm", "share_of_atoms": 0.526, "formation_energy_eV_per_atom": -1.866, "structure_is_from": "our own calculations"}, {"formula": "AgF2", "space_group": "Pbca", "share_of_atoms": 0.474, "formation_energy_eV_per_atom": -1.342, "structure_is_from": "the Materials Project"}], "energy_above_that_mixture_meV_per_atom": 31}, "structure": {"cell": {"a": 12.434, "b": 5.984, "c": 7.321, "beta": 105.37}, "sites": [["Ag", "2a", 0, 0, 0], ["Ag", "4i", 0.2917, 0, 0.6486], ["Ag", "4i", 0.3294, 0, 0.1265], ["Ni", "4h", 0, 0.2452, 0.5], ["F", "4i", 0.0354, 0, 0.3445], ["F", "4i", 0.4742, 0, 0.6637], ["F", "8j", 0.1341, 0.2407, 0.0471], ["F", "8j", 0.1606, 0.2651, 0.6477]], "relaxed_in": "r²SCAN+U (U = 2.4 eV on Ni)", "before_relaxation": {"source": "a calculated one from the Alexandria database", "space_group": "C2/m", "cell": {"a": 12.559, "b": 6.103, "c": 7.499, "beta": 105.14}, "sites": [["Ag", "2a", 0, 0, 0], ["Ag", "4i", 0.2942, 0, 0.6682], ["Ag", "4i", 0.3293, 0, 0.1328], ["Ni", "4h", 0, 0.2443, 0.5], ["F", "4i", 0.0311, 0, 0.3432], ["F", "4i", 0.4741, 0, 0.6603], ["F", "8j", 0.1321, 0.243, 0.0422], ["F", "8j", 0.1623, 0.264, 0.641]]}}, "notes_on_the_results": {"notes": ["Through its 6 F, Ag1 shares edges with 2 Ag, and corners with 8 Ag (Ag–F–Ag 127 to 132°) and 4 Ni. Through its 7 F, Ag2 shares edges with 6 Ag and 2 Ni, and corners with 3 Ag and 2 Ni. Through its 7 F, Ag3 shares edges with 7 Ag and 2 Ni, and corners with 3 Ag. Through its 6 F, Ni shares edges with 4 Ag and 2 Ni, and corners with 4 Ag.", "The magnetic order is undecided, since the lowest states are too close to rank with confidence.", "The gap depends on the order: in r²SCAN+U and on the same k-points, another state, with opposed spins and no net moment, has a gap that is 0.08 eV narrower.", "Occupations of the d shells' natural orbitals, out of 1 for each spin, with U = 2.4 eV on Ni: Ni, majority 1.00 × 4, 0.99 and minority 1.00 × 3, 0.11 × 2.", "The electrons with a U may settle in several states, and this is the lowest that a search found in this cell.", "The band gap runs from the top of the valence bands at the zone-boundary point k = (1, 0, −0.5) in the minority spin to the bottom of the conduction bands at a point near k = (0.25, 0.48, 0.33) in the other. The least direct gap within one spin lies at a point near k = (0.23, 0.47, 0.29). Here k is in the reciprocal axes of the conventional cell.", "The crystal has moments on Ag, which has no U, and in our tests on such compounds the gap in r²SCAN+U was typically a third of HSE06's."]}, "run_times": {"relaxation_and_ground_state": ["The learned potential PET-OMat, first guess at the structure, which DFT may not use (19 atoms): 7 s on 4 vCPUs (AMD EPYC).", "r²SCAN+U single point (19 atoms, 36 k-points, spin-polarised): 57 s on 4 vCPUs (AMD EPYC).", "r²SCAN+U single point (19 atoms, 72 k-points, spin-polarised, light settings): 27 s on 16 vCPUs (AMD EPYC).", "r²SCAN+U search for the lowest filling of the orbitals, 2 runs (19 atoms, 15 k-points, spin-polarised, light settings): 18 to 49 s each on 4 vCPUs (AMD EPYC).", "r²SCAN+U single point, 4 runs (19 atoms): from 15 s (72 k-points, light settings) to 23 s (36 k-points, spin-polarised) on 4 vCPUs (AMD EPYC), summing to 76 s.", "r²SCAN+U single point, 43 runs (spin-polarised): from 9 s (19 atoms, 72 k-points, light settings) to 78 s (38 atoms, 50 k-points, light settings) on 16 vCPUs (AMD EPYC), summing to 25 min.", "r²SCAN+U relaxation, 3 runs (spin-polarised): from 18 s (19 atoms, 72 k-points, 4 steps) to 59 s (38 atoms, 36 k-points, 4 steps) on 16 vCPUs (AMD EPYC), summing to 1.8 min.", "r²SCAN+U single point with band energies, 3 runs (19 atoms, 180 k-points, spin-polarised): from 28 s (bands at 45 k-points) to 42 s (bands at 157 k-points) on 16 vCPUs (AMD EPYC), summing to 1.7 min.", "Together these used 8.0 vCPU-hours."]}}